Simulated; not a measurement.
{"material": "amorphous SiO₂/largely crystalline HfO₂ with an oxide layer of 75% Sm and 25% P", "family": "dipole layers between amorphous silica and largely crystalline hafnia", "design": {"dopant": "Sm", "codopant": "P", "share": 25}, "added_cations_1e14_per_cm2": {"P": 1.81, "Sm": 5.44}, "method": "Learned potentials made this structure. NEP89 quenched the two films, and PET-MAD relaxed them, and then, with every mass set to 25 u, melted the middle of the stack at 5000 K, held it at 3200 K for 4.5 ps, cooled it to 1400 K in 9 ps and then to 100 K, and relaxed it. r²SCAN in our DFT code at 500 eV (PAW, Γ point, dipole correction) then relaxed it for up to 12 steps, towards 0.12 eV/Å. Atoms tagged 0 stayed where the potentials put them, and those tagged 2 moved as one body. The undoped stacks' and crystalline oxides' values were calculated beforehand in our DFT code, with the same PAW files. A threshold shift is the vacuum step of a blank, which is the same stack with a layer of HfO₂, less this stack's. The learned potential is poor for open 4f shells, so it melted Y in place of Sm, and only the DFT relaxation tells the two apart. There Sm is trivalent, with its 4f electrons held in the core, so their levels are left out of the gap. In trials with P alone, no chain of bonds joined the silica to the hafnia in 3 of 16 cells. The shift of such a cell is that of two separate faces with the oxide between them, and not of a bonded gate stack.", "check_against_measurements": "This method missed its check: for six elements, differences between mean shifts were 0.32 V off, where 0.25 was allowed and predicting no change gives 0.44. That supports a large change's direction, and not its size. The other quantities are unchecked. No measured shift was compared for P. No measured shift was compared for Sm.", "limits": "There is no silicon channel, gate metal or fixed charge, and the layer was put at the interface by hand. The potentials have no explicit long-range electrostatics. PET-MAD's energies favour large dipoles more than r²SCAN's do, so it probably exaggerates differences between layers. The slab's free faces can set its gap. The melt's height is fixed by an assumed volume for each oxide, which the added thickness mostly repeats.", "note": "This is one small glass. Its step scatters from glass to glass by 0.6 to 1.2 V, depending on the layer, so only the mean of many is a prediction. A state's shares are as our DFT code divides it among the atoms, and another division would give other shares.", "caution": "Some of these results are doubtful; see the notes after them.", "zero_of_the_shifts": "The blank only adds HfO₂ to HfO₂, which should shift nothing, yet its vacuum step lies 0.26 ± 0.05 V from that of the stack with no layer, for an unknown cause. So the zero of these shifts is unsure by about that much, and those from the blank were mostly more negative than the measured ones.", "threshold_shift_of_all_cells_V": {"mean": -0.531, "standard_error": 0.08, "cells": 126, "mean_from_the_stack_with_no_layer": -0.278}, "r2SCAN": {"vacuum_step_hafnia_less_silica_eV": -0.75, "slab_gap_eV": 4.141, "highest_filled_state_shares": {"Si": 0.0, "O": 0.95, "Hf": 0.05, "P": 0.0, "Sm": 0.0}, "lowest_empty_state_shares": {"Si": 0.0, "O": 0.4, "Hf": 0.59, "P": 0.0, "Sm": 0.01}, "threshold_shift_V": -0.498, "largest_force_left_eV_per_angstrom": 0.106, "dopants": {"P": {"effective_coordination_number": 3.86, "oxygen_bond_angstrom": 1.541, "share_of_its_oxygens_on_Si": 0.12, "share_of_its_oxygens_on_Hf": 0.25}, "Sm": {"effective_coordination_number": 5.66, "oxygen_bond_angstrom": 2.357, "share_of_its_oxygens_on_Si": 0.57, "share_of_its_oxygens_on_Hf": 0.3}}, "Si_O_Si_bridges": 41, "oxygens_on_one_Si": 14, "O_O_bonds": 0}, "structure_from_the_learned_potentials": {"cell_angstrom": [10.5, 10.5, 30.0], "elements": "Si O O O O O O Si O Si O O Si O Si Si O O O O O O O Si O Si Si Si O Si O O Si O Si O O O Si Si O O O O O O Si Si O O O O O O Si Si O O O O O Si Si O O O O Si O Si O Si Hf O O Hf O O Hf Hf Hf O O Hf O O Hf O O O O O O Hf Hf O O Hf O O O O O O O O Hf O O Hf O O Hf Hf O O Hf O O O O O O Hf O Hf O O O Hf O O O Hf Hf Hf Hf O O O O O Hf Hf P O O O O Sm O O P Sm O O O O Sm Sm Sm O O O Sm O", "tags": "1110101010101110100110010101011000111110100101100001110011010011010000012111122211122211212122121112111211122212212212112221211112122121212122221111111111111111111111", "positions_angstrom": [[7.85, 1.425, 11.048], [8.681, 0.791, 14.818], [2.739, 5.301, 11.694], [4.388, 4.452, 6.321], [2.908, 7.88, 11.868], [7.135, 4.186, 6.254], [1.18, 1.575, 11.73], [8.097, 5.47, 6.629], [10.298, 2.535, 16.393], [2.338, 1.19, 6.065], [6.526, 1.58, 10.017], [5.652, 2.505, 7.698], [5.863, 7.46, 9.87], [7.274, 6.71, 9.883], [1.228, 5.252, 12.423], [0.326, 8.301, 8.69], [8.541, 8.062, 12.185], [5.387, 7.601, 8.298], [7.51, 8.94, 7.232], [8.155, 10.354, 11.082], [4.437, 4.102, 20.848], [2.685, 3.723, 8.033], [7.8, 0.941, 7.822], [0.245, 2.646, 10.95], [9.202, 10.196, 5.676], [2.782, 1.406, 11.509], [0.176, 9.542, 6.008], [3.778, 6.559, 11.814], [9.549, 5.746, 5.928], [8.938, 1.674, 16.173], [0.271, 6.518, 12.021], [5.148, 8.707, 6.037], [6.307, 1.23, 8.47], [0.181, 9.492, 7.622], [2.027, 9.018, 11.127], [8.087, 5.511, 15.824], [9.771, 7.998, 9.885], [4.716, 6.489, 10.516], [7.355, 5.174, 9.377], [5.132, 10.328, 6.293], [1.964, 5.445, 18.955], [1.743, 5.409, 6.093], [5.978, 4.854, 8.535], [0.405, 4.0, 11.818], [0.517, 6.892, 7.9], [3.278, 1.987, 10.01], [9.243, 6.542, 16.135], [0.481, 6.482, 6.326], [0.49, 7.967, 5.54], [2.345, 2.781, 5.608], [3.814, 0.568, 5.748], [6.136, 8.705, 10.9], [1.708, 8.686, 9.558], [9.229, 2.173, 10.758], [2.765, 4.144, 6.463], [6.256, 7.944, 6.968], [7.319, 4.233, 10.65], [6.896, 9.751, 13.337], [8.501, 5.274, 8.205], [2.959, 10.308, 11.37], [6.557, 0.323, 5.63], [7.849, 10.387, 6.561], [7.363, 9.191, 11.908], [0.58, 9.055, 11.884], [1.267, 0.123, 5.436], [0.847, 2.736, 9.458], [5.297, 0.058, 7.919], [2.272, 2.344, 8.778], [1.971, 1.234, 7.649], [5.749, 4.013, 7.144], [7.004, 6.656, 6.349], [10.003, 7.872, 11.512], [9.897, 2.185, 24.129], [1.499, 0.445, 20.809], [6.672, 0.484, 20.788], [0.643, 5.549, 20.423], [8.792, 0.47, 17.276], [3.499, 3.934, 24.556], [2.057, 7.432, 23.034], [4.648, 5.682, 24.122], [0.718, 3.9, 17.462], [7.127, 7.405, 20.904], [4.65, 7.231, 20.585], [9.896, 5.684, 24.138], [5.897, 5.683, 22.537], [5.939, 0.432, 24.503], [0.448, 2.293, 20.406], [6.132, 1.171, 18.261], [8.748, 7.435, 24.564], [1.337, 9.438, 18.724], [8.751, 0.441, 24.564], [9.183, 1.609, 19.973], [8.749, 3.933, 24.559], [4.646, 9.18, 24.128], [0.473, 9.0, 20.386], [0.647, 9.177, 22.552], [6.779, 9.033, 18.841], [3.463, 3.869, 19.092], [8.613, 7.733, 17.119], [0.69, 3.936, 24.502], [7.068, 3.911, 20.938], [4.406, 5.719, 18.661], [10.246, 4.071, 19.352], [3.175, 9.181, 22.74], [9.942, 7.068, 19.948], [1.826, 7.41, 20.794], [3.137, 7.262, 19.034], [8.426, 2.185, 22.74], [0.691, 0.434, 24.502], [7.312, 7.434, 23.031], [0.07, 5.726, 16.743], [3.499, 7.432, 24.555], [9.898, 9.184, 24.139], [5.839, 5.533, 20.286], [8.426, 9.186, 22.753], [3.171, 5.683, 22.739], [7.994, 0.327, 19.073], [0.654, 2.183, 22.547], [1.766, 3.849, 20.967], [9.116, 9.38, 19.835], [0.645, 5.687, 22.55], [3.178, 2.181, 22.746], [5.94, 3.939, 24.503], [5.764, 2.412, 20.39], [3.5, 0.43, 24.559], [5.629, 8.964, 20.486], [3.899, 1.831, 19.821], [3.898, 9.368, 19.549], [2.597, 7.561, 17.234], [7.314, 0.435, 23.036], [4.833, 6.344, 13.07], [8.424, 5.685, 22.749], [5.939, 7.429, 24.498], [8.172, 7.522, 19.082], [7.31, 3.936, 23.03], [2.727, 0.393, 18.947], [4.646, 2.182, 24.135], [3.878, 0.498, 17.264], [5.9, 2.189, 22.552], [1.614, 2.294, 18.716], [0.69, 7.435, 24.512], [5.9, 9.178, 22.545], [2.061, 3.932, 23.03], [2.063, 0.431, 23.032], [5.284, 1.024, 16.967], [5.053, 2.35, 16.16], [7.675, 2.716, 16.174], [7.118, 2.032, 12.331], [3.54, 7.653, 14.67], [7.798, 9.146, 15.275], [4.721, 5.544, 15.464], [6.061, 0.1, 15.999], [4.829, 6.864, 14.621], [6.636, 1.715, 14.402], [1.686, 5.156, 13.994], [6.094, 7.597, 14.972], [3.651, 2.21, 12.587], [5.514, 3.547, 13.792], [5.565, 3.442, 11.682], [3.578, 3.683, 14.759], [1.595, 7.018, 15.485], [9.899, 7.545, 15.02], [2.609, 3.886, 16.833], [7.174, 5.837, 18.7], [6.489, 4.578, 16.876], [5.556, 3.604, 18.708]]}, "structure_after_r2SCAN": {"cell_angstrom": [10.5, 10.5, 30.0], "elements": "Si O O O O O O Si O Si O O Si O Si Si O O O O O O O Si O Si Si Si O Si O O Si O Si O O O Si Si O O O O O O Si Si O O O O O O Si Si O O O O O Si Si O O O O Si O Si O Si Hf O O Hf O O Hf Hf Hf O O Hf O O Hf O O O O O O Hf Hf O O Hf O O O O O O O O Hf O O Hf O O Hf Hf O O Hf O O O O O O Hf O Hf O O O Hf O O O Hf Hf Hf Hf O O O O O Hf Hf P O O O O Sm O O P Sm O O O O Sm Sm Sm O O O Sm O", "tags": "1110101010101110100110010101011000111110100101100001110011010011010000012111122211122211212122121112111211122212212212112221211112122121212122221111111111111111111111", "positions_angstrom": [[7.706, 1.438, 11.12], [8.092, 0.266, 14.634], [2.325, 5.336, 11.349], [4.388, 4.452, 6.321], [2.863, 7.874, 11.754], [7.135, 4.186, 6.254], [1.224, 1.876, 11.832], [8.097, 5.47, 6.629], [9.594, 1.948, 16.231], [2.338, 1.19, 6.065], [6.477, 1.567, 10.014], [5.652, 2.505, 7.698], [5.771, 7.345, 9.845], [7.197, 6.628, 9.949], [0.897, 5.207, 12.188], [0.326, 8.301, 8.69], [8.354, 8.065, 12.131], [5.387, 7.601, 8.298], [7.51, 8.94, 7.232], [7.909, 10.353, 11.243], [3.544, 3.448, 20.601], [2.685, 3.723, 8.033], [7.8, 0.941, 7.822], [0.123, 2.627, 10.867], [9.202, 10.196, 5.676], [2.766, 1.45, 11.49], [0.176, 9.542, 6.008], [3.493, 6.429, 11.626], [9.549, 5.746, 5.928], [8.266, 1.06, 16.033], [0.038, 6.579, 12.047], [5.148, 8.707, 6.037], [6.307, 1.23, 8.47], [0.181, 9.492, 7.622], [1.918, 9.022, 11.134], [7.572, 4.896, 15.572], [9.699, 8.044, 9.836], [4.623, 6.347, 10.481], [7.364, 5.116, 9.385], [5.132, 10.328, 6.293], [1.116, 4.82, 18.741], [1.743, 5.409, 6.093], [5.978, 4.854, 8.535], [-0.024, 4.103, 11.48], [0.517, 6.892, 7.9], [3.256, 1.987, 10.007], [8.66, 5.974, 15.944], [0.481, 6.482, 6.326], [0.49, 7.967, 5.54], [2.345, 2.781, 5.608], [3.814, 0.568, 5.748], [5.964, 8.652, 10.766], [1.668, 8.7, 9.561], [9.183, 1.956, 10.767], [2.765, 4.144, 6.463], [6.256, 7.944, 6.968], [7.387, 4.154, 10.64], [6.339, 9.42, 13.23], [8.501, 5.274, 8.205], [2.774, 10.347, 11.416], [6.557, 0.323, 5.63], [7.849, 10.387, 6.561], [7.096, 9.108, 11.866], [0.458, 9.061, 11.87], [1.267, 0.123, 5.436], [0.797, 2.622, 9.409], [5.297, 0.058, 7.919], [2.272, 2.344, 8.778], [1.971, 1.234, 7.649], [5.749, 4.013, 7.144], [7.004, 6.656, 6.349], [9.824, 7.929, 11.469], [8.912, 1.533, 23.915], [0.573, -0.188, 20.566], [5.805, -0.173, 20.58], [-0.241, 4.921, 20.202], [8.073, -0.227, 17.062], [2.514, 3.282, 24.341], [1.071, 6.78, 22.82], [3.662, 5.03, 23.908], [-0.027, 3.356, 17.271], [6.218, 6.779, 20.698], [3.772, 6.617, 20.365], [8.91, 5.032, 23.923], [4.912, 5.031, 22.323], [4.954, -0.22, 24.289], [-0.438, 1.658, 20.161], [5.296, 0.525, 18.063], [7.762, 6.783, 24.35], [0.463, 8.772, 18.499], [7.765, -0.211, 24.349], [8.262, 1.061, 19.7], [7.763, 3.281, 24.345], [3.66, 8.528, 23.913], [-0.414, 8.358, 20.166], [-0.339, 8.526, 22.338], [5.926, 8.397, 18.601], [2.671, 3.214, 18.796], [7.999, 7.048, 17.018], [-0.295, 3.284, 24.288], [6.155, 3.274, 20.723], [3.557, 5.086, 18.464], [9.385, 3.483, 19.046], [2.189, 8.529, 22.526], [9.04, 6.443, 19.802], [0.924, 6.761, 20.591], [2.304, 6.62, 18.881], [7.441, 1.533, 22.526], [-0.295, -0.218, 24.288], [6.327, 6.782, 22.816], [-0.467, 5.19, 16.442], [2.513, 6.78, 24.34], [8.912, 8.532, 23.925], [4.953, 4.898, 20.064], [7.44, 8.534, 22.539], [2.186, 5.031, 22.524], [7.142, -0.291, 18.849], [-0.332, 1.531, 22.332], [0.777, 3.21, 20.776], [8.241, 8.775, 19.637], [-0.34, 5.035, 22.336], [2.192, 1.529, 22.531], [4.954, 3.287, 24.288], [4.88, 1.767, 20.163], [2.514, -0.222, 24.344], [4.767, 8.358, 20.257], [3.04, 1.168, 19.573], [3.012, 8.774, 19.41], [2.037, 7.098, 17.056], [6.328, -0.217, 22.821], [4.352, 5.907, 12.962], [7.439, 5.034, 22.535], [4.953, 6.777, 24.284], [7.299, 6.887, 18.902], [6.325, 3.284, 22.816], [1.856, -0.253, 18.708], [3.66, 1.53, 23.92], [3.067, -0.179, 17.054], [4.914, 1.537, 22.338], [0.771, 1.669, 18.497], [-0.296, 6.783, 24.298], [4.914, 8.526, 22.331], [1.076, 3.28, 22.815], [1.077, -0.221, 22.817], [4.476, 0.346, 16.751], [4.261, 1.66, 15.931], [6.965, 2.022, 16.117], [7.005, 2.082, 12.413], [3.058, 7.455, 14.409], [7.316, 8.627, 15.227], [3.863, 5.28, 15.375], [5.302, -0.558, 15.826], [4.23, 6.518, 14.52], [5.932, 1.123, 14.196], [1.342, 4.874, 13.712], [5.574, 7.066, 14.876], [3.755, 2.101, 12.573], [5.265, 3.403, 14.185], [5.609, 3.782, 12.045], [2.967, 3.291, 14.648], [1.035, 6.696, 15.256], [9.22, 7.092, 14.877], [1.904, 3.267, 16.67], [6.317, 5.226, 18.502], [5.83, 3.962, 16.547], [4.703, 2.949, 18.454]]}, "notes_on_the_results": {"known_limit": "Where our DFT code holds a lanthanide's 4f shell in the core, it uses pslibrary's PAW files with an added f projector. That projector was set by agreement with VASP, so a repeat in VASP isn't wholly independent. "}, "run_times": ["melt and quench of 2 cells with the learned potential PET-MAD, 64 runs (166 atoms): 2,978 to 6,451 s each on 4 vCPUs (AMD EPYC, Intel Xeon).", "r²SCAN relaxation in our DFT code, 128 runs (166 atoms): 169 to 1,270 s each on 16 vCPUs (AMD EPYC, Intel Xeon).", "HSE06 single point in our DFT code, 3 runs (166 atoms): 434 to 578 s each on 16 vCPUs (AMD EPYC)."]}